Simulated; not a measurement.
{"formula": "Sr2CaAgN", "space_group": "P4/mmm", "property": "plasma frequency and Fermi velocity", "method": {"name": "r²SCAN+rVV10", "program": "The DFT code and BoltzTraP2 26.3.1", "known_error": "In our tests on 28 metals, its plasma frequencies missed the measured ones by 13% in the median and were mostly too high, most of all in the magnets Fe and FeSn, at 1.7 and 2.6 times the measured."}, "notes": ["BoltzTraP2 interpolated the bands from 164 irreducible k-points. The sums over the Fermi surface are at 300 K, without spin–orbit coupling. The plasma frequency is Drude's, unscreened. All electrons are taken to have one mean free path λ, which isn't calculated. Correlations that make electrons heavier are left out."], "values": {"plasma_frequency_eV": 3.35, "rms_fermi_velocity_1e5_m_per_s": 4.59, "resistivity_times_mean_free_path_1e-16_ohm_m2": 21.9, "lowest_plasma_frequency_eV": 3.22, "highest_plasma_frequency_eV": 3.41, "resistivity_times_mean_free_path_along_best_axis_1e-16_ohm_m2": 21.6, "resistivity_times_mean_free_path_along_worst_axis_1e-16_ohm_m2": 22.6}, "structure": {"cell": {"a": 5.227, "c": 4.808}, "sites": [["Sr", "2e", 0, 0.5, 0.5], ["Ca", "1a", 0, 0, 0], ["Ag", "1c", 0.5, 0.5, 0], ["N", "1b", 0, 0, 0.5]], "relaxed_in": "r²SCAN+rVV10", "starting_structure": "a calculated one from the Alexandria database"}, "ground_state": {"method": "r²SCAN+rVV10", "program": "dft", "energy_above_hull_meV_per_atom": 88, "magnetic_order": "none"}, "notes_on_the_results": {"notes": ["The plasma frequency is 3.41 eV in the ab plane and 3.22 along c, with a root mean square of 3.35. On their own k-mesh, these sums have 0.53 states per eV and atom at the Fermi level.", "The resistivity times λ is 21.6 × 10⁻¹⁶ Ω m² in the ab plane and 22.6 along c, with a harmonic mean of 21.9."]}, "run_times": {"this_property": ["r²SCAN+rVV10 single point with band energies, 2 runs (5 atoms, 320 k-points): 8 s (bands at 70 k-points) and 13 s (bands at 164 k-points) on 4 vCPUs (Intel Xeon).", "r²SCAN+rVV10 single point with band energies (5 atoms, 320 k-points, bands at 320 k-points): 9 s on 16 vCPUs (Intel Xeon).", "BoltzTraP2, band interpolation and Boltzmann transport, 2 runs (5 atoms, 3 bands): 6 s (164 irreducible k-points) and 7 s (70 irreducible k-points) on 4 vCPUs (AMD EPYC).", "Together these used 4.7 vCPU-minutes."]}}